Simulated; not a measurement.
{"formula": "Rb2PmYSe4", "space_group": "P2/m", "property": "band gap", "method": {"name": "HSE06, without phonons or spin–orbit coupling", "program": "our DFT code", "known_error": "In our tests on six semiconductors with 4f electrons in the core, HSE06's gap was narrower than the measured one, mostly an edge of absorption, by 0.35 eV on average and by up to 0.6."}, "notes": ["Real 4f levels can lie within the gap, and absorb light below it.", "Coordinates of k are in the reciprocal axes of the conventional cell.", "The remaining notes are on the crystal's structure and ground state.", "Pm is calculated as trivalent, with its 4f electrons held in the core, so their moment and levels are left out. Its PAW file is pslibrary's, regenerated with an added f projector that was set by agreement with VASP."], "values": {"band_gap_eV": 2.69, "gap_type": "direct", "valence_top_at": "Γ", "conduction_bottom_at": "Γ", "least_direct_gap_eV": 2.69}, "structure": {"cell": {"a": 7.367, "b": 4.253, "c": 8.277, "beta": 107.25}, "sites": [["Rb", "1a", 0, 0, 0], ["Rb", "1e", 0.5, 0.5, 0], ["Pm", "1f", 0, 0.5, 0.5], ["Y", "1g", 0.5, 0, 0.5], ["Se", "2m", 0.2392, 0, 0.7012], ["Se", "2n", 0.2724, 0.5, 0.3012]], "relaxed_in": "r²SCAN+rVV10", "starting_structure": "a calculated one from the Alexandria database"}, "ground_state": {"method": "r²SCAN+rVV10", "program": "our DFT code", "energy_above_hull_meV_per_atom": 3, "band_gap_eV": 2.21, "magnetic_order_without_4f_moments": "none"}, "notes_on_the_results": {"notes": ["The conduction bands are as low at the zone-boundary point k = (0.5, 0.5, −0.5), to within 0.01 eV."]}, "run_times": {"this_property": ["Our DFT code, HSE06 single point with band energies (8 atoms, 48 k-points, bands at 4 k-points): 75 s on 16 vCPUs (Intel Xeon)."]}}